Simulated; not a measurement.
{"formula": "SnGe3O8", "space_group": "Immm", "property": "barrier to an ion's migration", "of": {"ion": "Sn", "charge": 4, "mechanism": "vacancy", "path": "the easiest"}, "method": {"name": "r²SCAN in a supercell, on paths from nudged elastic bands in the learned potential PET-OMat", "program": "The DFT code, with UPET 0.3.1 and ASE 3.30 for the paths"}, "notes": ["The barrier is the least energy, above the lowest form of one isolated vacancy, at which the hops that were found join into an endless path. The energy to make the vacancy, its binding to other defects, and zero-point motion are left out.", "The potential's own values and the size corrections come from structures that the learned potential PET-OMat relaxed and DFT didn't. The potential was trained on PBE, and has no notion of charge.", "Each energy has its own size correction, for the strain between the defect and its periodic copies, which the potential finds in a cell of 288 atoms. By a sum over point charges, the charge's interaction with its copies makes the barrier too high by about 11.8 eV divided by the static permittivity, which wasn't calculated.", "Within one search, any second potential only recalculates the energies, with no atom moved, and its figures aren't given here.", "The search follows a limited number of forms and hops, and can miss a lower path.", "Fixed settings of the search for hops, unless a run says otherwise: BFGS relaxes the defect's forms to 0.015 eV/Å or for 150 steps, whichever comes first. A band starts with 5 to 9 images between its ends, and has springs of 1 eV/Å² and the improved tangent. FIRE moves it to 0.3 eV/Å or for 25 steps, and then, with its top image climbing and looser limits for the others, to 0.04 eV/Å or for 80 steps. A band that passes a resting place is split there. A top image that hasn't settled is then moved on its own, by BFGS. A hop is given up if its ends relax to other places, if over 0.12 eV/Å is left on its top image, or if an atom jumps over 2.2 Å between images. In a larger cell BFGS relaxes each form and saddle to 0.01 eV/Å or for 110 steps, with a saddle kept from moving along its band. Any band still running 120 minutes into the search is stopped, and so is any relaxation at 180 minutes.", "Fixed settings of DFT's correction of a hop: it takes up to 10 quasi-Newton steps, which start from the potential's force constants and move no atom over 0.2 Å. They end once the next is predicted to change the energy by under 0.02 eV, or 0.06 after the last that is allowed, and that change is added. A saddle whose first forces reach 0.15 eV/Å (rms) is also tested by a step off it, if any step is left.", "The values leave out spin–orbit coupling.", "The remaining notes are on the crystal's structure and ground state.", "The gap of an oxide of Zn, Cd, In or tetravalent Sn in r²SCAN is often half the real one."], "caution": "Some of these results are doubtful; see the notes after them.", "values": {"barrier_by_its_own_sites_alone_eV": 5.6, "path_crosses_the_crystal": "in all three directions", "hops_calculated_in_DFT": [{"between": "two Sn sites", "length_Å": 5.39, "direction": "along ⟨111⟩", "saddle_above_the_lowest_form_eV": 5.6}], "neighbours_of_the_moving_ion": {"at_the_limiting_saddle": "4 O at 1.91 to 2.01 Å, 2 more O at 2.33 to 2.46 Å and 4 Ge at 2.70 to 3.04 Å", "nearest_other_atom_there": "O at 2.70 Å", "nearest_O_there_had_they_not_moved": "1.55 to 1.95 Å", "nearest_O_when_it_is_on_its_lattice_site": "6 at 2.02 Å"}, "size_correction_in_the_barrier_eV": 0.63, "by_the_learned_potential_alone": {"barrier_by_its_own_sites_alone_eV": 5.27, "energies_along_the_limiting_hop_without_size_correction_eV": [0.0, 0.51, 2.77, 3.31, 4.63, 4.49, 4.63, 3.31, 2.8, 0.78, 0.0], "limiting_hop_bows_by_Å": 0.8}}, "structure": {"cell": {"a": 5.914, "b": 6.322, "c": 6.424}, "sites": [["Sn", "2a", 0, 0, 0], ["Ge", "2b", 0, 0.5, 0.5], ["Ge", "4f", 0.2527, 0.5, 0], ["O", "4i", 0, 0, 0.3144], ["O", "4j", 0.5, 0, 0.3107], ["O", "8n", 0.2667, 0.1998, 0]], "relaxed_in": "r²SCAN", "starting_structure": "an ordered model of a disordered alloy, made by putting other elements into a structure from the Materials Project or the Crystallography Open Database and relaxing it with the learned potential PET-OMat"}, "ground_state": {"method": "r²SCAN", "program": "dft", "energy_above_hull_meV_per_atom": 42, "magnetic_order": "none"}, "notes_on_the_results": {"notes": ["Only hops between Sn's own sites were tried, and the limiting one is 5.39 Å long, while Ge has like sites 2.96 Å from them. A path by way of those is probably lower, so this needn't be Sn's real barrier. In three zinc-blende alloys, an ion's barrier by such long hops was 1.7 to 2.3 times that by short ones, at a composition where it had most of the sites.", "The supercell has 48 atoms and repeats every 8.7 Å, with the crystal's lattice held. The vacancy is made by removing Sn⁴⁺, against a uniform background charge, so no polaron goes with it. A real vacancy may take a lower charge than that. PET-MAD was tried first, but didn't reach the saddle of a hop that might decide the barrier.", "In the potential, and before any correction for the cell's size, the limiting hop has a resting place on the way, 0.14 eV below the saddle.", "On the potential's vacancy and saddle, r²SCAN found forces of 1.68 eV/Å (rms). Relaxing them in r²SCAN moved atoms by up to 0.19 Å. That took 5 steps for the vacancy and 7 steps for the saddle.", "The potential's own barrier is rough, as any over 3 eV is, since a potential learns few cells that are so squeezed."]}, "run_times": {"this_property": ["The learned potential PET-MAD, relaxations and nudged elastic bands for a vacancy's hops (47 atoms, minima and saddles relaxed again with 287 atoms): 4.2 min on 16 vCPUs (Intel Xeon).", "The learned potential PET-OMat, relaxations and nudged elastic bands for a vacancy's hops (47 atoms, at least 1 path, minima and saddles relaxed again with 287 atoms): 1.7 min on 16 vCPUs (Intel Xeon).", "The learned potential PET-OMat, finite-difference Hessian to precondition DFT's steps, 2 runs (47 atoms): 26 to 48 s each on 4 vCPUs (AMD EPYC).", "r²SCAN single point, 15 runs (47 atoms, 1 k-point, charged cell): 8 to 10 s each on 4 vCPUs (AMD EPYC), summing to 2.3 min.", "Together these used 1.8 vCPU-hours."]}}